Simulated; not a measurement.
{"formula": "LaNd3Al4O12", "space_group": "R32", "property": "relaxed structure and formation energy", "method": {"name": "r²SCAN", "program": "our DFT code", "known_error": "On compounds of trivalent lanthanides with 4f in the core in our tests, it missed measured volumes by 1.5% and five formation enthalpies by 0.1 eV per atom on average. Its competing phases and elements may have used any of our builds. Put on one zero, their energies agreed within 0.13 meV per atom in nine of ten, but about one magnetic run in fifty ended in another state."}, "notes": ["A learned potential took the relaxation's first steps, and DFT finished it. No distortion of lower symmetry was looked for, except any that an order of spins or orbitals brings, so the crystal may be unstable against one.", "The hull is built from a list of measured and predicted phases of these elements, in the same method. Most of those were relaxed by a learned potential and then loosely by DFT, which in a few left the potential's cell as it was.", "A label such as Nd1 counts that element's sites, in the structure's order.", "Our list of phases has no other structure of this formula, so none was compared.", "Nd is calculated as trivalent, with its 4f electrons held in the core, so their moment and levels are left out. Its PAW file is pslibrary's, regenerated with an added f projector that was set by agreement with VASP.", "Holding 4f in the core leaves false steps in formation energy from one lanthanide to the next. In our tests against measurement, and relative to La₂O₃, the sesquioxides in plain r²SCAN are bound too weakly by 0.4 eV for each Pr, 0.25 for Nd and 0.1 for Sm, and too strongly by up to 0.1 for Tb to Er and 0.2 for Tm. Gd's and Lu's, with 4f in the valence, are 0.15 and 0.2 too weak on that scale. The steps are smaller in alloys. The energy above the hull mostly cancels these steps. A frozen 4f shell overstates the lanthanides' contraction. In our r²SCAN tests against measured cells, insulators' volumes were typically 2% too large with Pr or Nd and 1 to 2% too small with Dy to Tm, against 0.5% too large with Y, La or Lu.", "The gap in r²SCAN is usually too narrow, but the 4f levels that are left out, above all Pr's and Tb's, can really lie inside a wide gap, and make the real one narrower still."], "caution": "Some of these results are doubtful; see the notes after them.", "values": {"formation_energy_eV_per_atom": -3.585, "energy_above_hull_meV_per_atom": 2, "band_gap_eV": 4.65, "density_g_per_cm3": 6.77, "volume_Å3_per_atom": 10.69, "magnetic_order_without_4f_moments": "none", "dimensions_of_bonding": 3, "is_polar": false, "nearest_neighbours_Å": {"Al–O": 1.9, "Nd–O": 2.42, "La–O": 2.46}, "neighbours": {"La": "12 O (3 at 2.46, 6 at 2.68 and 3 at 2.88 Å) [LaO₁₂ cuboctahedron]", "Nd1 and Nd2": "12 O at 2.42 to 2.93 Å [NdO₁₂ cuboctahedron]", "Al1 and Al2": "6 O at 1.90 Å [AlO₆ octahedron]", "O1": "2 Al at 1.90 Å (167° apart), 2 La at 2.46 and 2.88 Å and 2 Nd at 2.67 Å", "O2": "2 Al at 1.90 Å (165° apart) and 4 Nd (1 at 2.42, 2 at 2.66 and 1 at 2.93 Å)", "O3": "2 Al at 1.90 Å (165° apart), 3 Nd (1 at 2.42, 1 at 2.65 and 1 at 2.92 Å) and 1 La at 2.68 Å"}, "shortest_distances_of_other_pairs_Å": {"Nd–Al": 3.23, "La–Al": 3.25, "Al–Al": 3.76, "Nd–Nd": 3.76, "La–Nd": 3.77}, "lowest_mixture_of_other_formulas": [{"formula": "NdAlO3", "space_group": "R-3c", "share_of_atoms": 0.75, "formation_energy_eV_per_atom": -3.577, "structure_is_from": "the Materials Project"}, {"formula": "LaAlO3", "space_group": "R-3c", "share_of_atoms": 0.25, "formation_energy_eV_per_atom": -3.617, "structure_is_from": "the Materials Project"}], "energy_above_that_mixture_meV_per_atom": 2}, "structure": {"cell": {"a": 5.344, "c": 25.93}, "sites": [["La", "3a", 0, 0, 0], ["Nd", "3b", 0, 0, 0.5], ["Nd", "6c", 0, 0, 0.2497], ["Al", "6c", 0, 0, 0.1253], ["Al", "6c", 0, 0, 0.3753], ["O", "9d", 0.4607, 0, 0], ["O", "9e", 0.4524, 0, 0.5], ["O", "18f", 0.0014, 0.5477, 0.2494]], "relaxed_in": "r²SCAN", "before_relaxation": {"source": "a guess, made by putting other elements into another crystal's structure, and relaxing or resizing it with learned potentials", "space_group": "R32", "cell": {"a": 5.323, "c": 25.905}, "sites": [["La", "3a", 0, 0, 0], ["Nd", "3b", 0, 0, 0.5], ["Nd", "6c", 0, 0, 0.2495], ["Al", "6c", 0, 0, 0.1252], ["Al", "6c", 0, 0, 0.3752], ["O", "9d", 0.4545, 0, 0], ["O", "9e", 0.447, 0, 0.5], ["O", "18f", 0.0014, 0.5536, 0.2494]]}}, "notes_on_the_results": {"notes": ["Through its 12 O, La shares faces with 6 Nd and 8 Al, and corners with 6 La and 6 Nd. Through its 12 O, Nd1 shares faces with 6 Nd and 8 Al, and corners with 6 La and 6 Nd. Through its 12 O, Nd2 shares faces with 3 La, 3 Nd and 8 Al, and corners with 12 Nd. Through its 6 O, Al1 shares faces with 1 La and 7 Nd, and corners with 6 Al (Al–O–Al 165°). Through its 6 O, Al2 shares faces with 3 La and 5 Nd, and corners with 6 Al (Al–O–Al 165 to 167°).", "The formation energy is relative to double hcp La, double hcp Nd, fcc Al and O₂ molecules.", "The relaxed crystal is itself among the listed phases, one built by analogy with a form of LaPr₃Al₄O₁₂.", "No moments survive from a start with parallel spins.", "Whether the band gap is direct is left open, since the calculated cell is nearly 4 copies of a smaller one, whose bands it folds together."]}, "run_times": {"relaxation_and_ground_state": ["The learned potential PET-OMat, first guess at the structure, which DFT may not use (20 atoms): 11 s on 4 vCPUs (AMD EPYC).", "Our DFT code, r²SCAN single point, 2 runs (20 atoms): 19 s (49 k-points, spin-polarised) and 36 s (196 k-points) on 4 vCPUs (Intel Xeon).", "Our DFT code, r²SCAN relaxation (20 atoms, 49 k-points, 5 steps): 32 s on 4 vCPUs (Intel Xeon).", "Our DFT code, r²SCAN single point with band energies, 3 runs (20 atoms, 49 k-points): from 13 s (bands at 7 k-points) to 32 s (bands at 16 k-points) on 4 vCPUs (Intel Xeon), summing to 66 s.", "Together these used 11 vCPU-minutes."]}}